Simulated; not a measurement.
{"formula": "YAuAl4Si2", "space_group": "R-3m", "property": "relaxed structure and formation energy", "method": {"name": "r²SCAN", "program": "our DFT code", "known_error": "On alloys and other crystals with few anions or none in our tests, it missed measured formation enthalpies by 0.05 eV per atom and volumes by 1.5% on average. Its competing phases and elements may have used any of our builds. Put on one zero, their energies agreed within 0.13 meV per atom in nine of ten, but about one magnetic run in fifty ended in another state."}, "notes": ["A learned potential took the relaxation's first steps, and DFT finished it. No distortion of lower symmetry was looked for, except any that an order of spins or orbitals brings, so the crystal may be unstable against one.", "The values with spin–orbit coupling rest on a further run, with no atom moved. All the others leave it out. In our tests on six compounds, our DFT code and VASP differed by 0.01 eV per atom on average in the coupling's effect on the formation energy.", "The hull is built from a list of measured and predicted phases of these elements, in the same method. Most of those were relaxed by a learned potential and then loosely by DFT, which in a few left the potential's cell as it was.", "In our tests the cohesive energies of 22 transition metals missed by 0.4 eV per atom on average, and a compound carries its elements' errors in proportion.", "The states at the Fermi level are averaged over about 0.1 eV.", "A label such as Al1 counts that element's sites, in the structure's order.", "The formation energy is relative to hcp Y (ferromagnetic in r²SCAN, unlike the real metal; the moments lower that metal by about 40 meV per Y atom), fcc Au, fcc Al and diamond Si.", "Our list of phases has no other structure of this formula, so none was compared."], "structure": {"cell": {"a": 4.179, "c": 30.724}, "sites": [["Y", "3a", 0, 0, 0], ["Au", "3b", 0, 0, 0.5], ["Al", "6c", 0, 0, 0.1937], ["Al", "6c", 0, 0, 0.4154], ["Si", "6c", 0, 0, 0.2771]], "relaxed_in": "r²SCAN", "before_relaxation": {"source": "a guess, made by putting other elements into another crystal's structure, and relaxing or resizing it with learned potentials", "space_group": "R-3m", "cell": {"a": 4.185, "c": 30.791}, "sites": [["Y", "3a", 0, 0, 0], ["Au", "3b", 0, 0, 0.5], ["Al", "6c", 0, 0, 0.1932], ["Al", "6c", 0, 0, 0.4155], ["Si", "6c", 0, 0, 0.2767]]}}, "values": {"formation_energy_eV_per_atom": -0.453, "energy_above_hull_meV_per_atom": 0, "cohesive_energy_eV_per_atom": 4.36, "band_gap_eV": 0.0, "states_at_fermi_level_per_eV_per_atom": 0.2, "unenhanced_sommerfeld_coefficient_mJ_per_K2_per_mol_of_atoms": 0.46, "density_g_per_cm3": 4.82, "volume_Å3_per_atom": 19.37, "magnetic_order": "none", "formation_energy_with_spin_orbit_eV_per_atom": -0.471, "band_gap_with_spin_orbit_eV": 0.0, "states_at_fermi_level_with_spin_orbit_per_eV_per_atom": 0.2, "dimensions_of_bonding": 3, "is_polar": false, "nearest_neighbours_Å": {"Al–Si": 2.54, "Au–Al": 2.55, "Y–Si": 2.97}, "neighbours": {"Y": "6 Si at 2.97 Å and 6 Al at 3.49 Å", "Au": "8 Al (6 at 2.55 and 2 at 2.60 Å) [cube]", "Al1": "3 Au at 2.55 Å, 1 Si at 2.56 Å and 6 Al (3 at 2.93 and 3 at 2.99 Å)", "Al2": "3 Si at 2.54 Å, 1 Au at 2.60 Å, 3 Al at 2.99 Å and 3 Y at 3.49 Å", "Si": "4 Al (3 at 2.54 and 1 at 2.56 Å) and 3 Y at 2.97 Å"}, "lowest_mixture_of_other_formulas": [{"formula": "Y2AuAl6Si4", "space_group": "R-3m", "share_of_atoms": 0.812, "formation_energy_eV_per_atom": -0.439, "structure_is_by_analogy": true}, {"formula": "AuAl2", "space_group": "Fm-3m", "share_of_atoms": 0.188, "formation_energy_eV_per_atom": -0.483, "structure_is_from": "the Materials Project"}], "energy_above_that_mixture_meV_per_atom": -6}, "notes_on_the_results": {"notes": ["The relaxed crystal is itself among the listed phases, one built by analogy with a form of ErAuAl₄Ge₂.", "No lower state came from starting with parallel or opposed spins.", "Its electrons could fill whole bands, but these overlap the next by at least 1.59 eV."]}, "run_times": {"relaxation_and_ground_state": ["The learned potential PET-MAD, first guess at the structure, which DFT may not use (8 atoms): 11 s on 4 vCPUs (AMD EPYC).", "Our DFT code, r²SCAN single point, 6 runs (8 atoms): from 6 s (338 k-points, light settings) to 12 s (722 k-points) on 4 vCPUs (AMD EPYC), summing to 57 s.", "Our DFT code, r²SCAN single point, 3 runs (16 atoms, spin-polarised, light settings): from 8 s (169 k-points) to 14 s (196 k-points) on 16 vCPUs (AMD EPYC), summing to 35 s.", "Our DFT code, r²SCAN relaxation (8 atoms, 338 k-points, 5 steps): 7 s on 16 vCPUs (AMD EPYC).", "Our DFT code, r²SCAN single point with band energies (8 atoms, 392 k-points, bands at 180 k-points): 8 s on 16 vCPUs (AMD EPYC).", "Our DFT code, r²SCAN single point with density of states (8 atoms, 121 k-points, 968-point k-mesh for the density of states): 10 s on 4 vCPUs (AMD EPYC).", "Our DFT code, r²SCAN+SOC single point with density of states (8 atoms, 121 k-points, 968-point k-mesh for the density of states): 15 s on 16 vCPUs (AMD EPYC).", "Together these used 23 vCPU-minutes."]}}